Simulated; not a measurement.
{"step": "Pt(CH3)2(CO)2* → Pt(CH2)(CH3)(CO)2* + H*", "covered_by": "Si*, 25 in the cell, or 15.8 a nm²", "face": "PtSi(011)", "about": "Part of a network of reactions for the thermal atomic layer deposition of PtSi on itself. The slab was cut from the crystal at rev-vdW-DF2's lattice (a = 5.657, b = 3.626, c = 5.967 Å), and is 8.2 Å thick, with its lowest 50% of atoms held and Si outermost. In rev-vdW-DF2 it had the lowest surface energy of 37 endings of 9 low-index faces that aren't polar, each in its smallest cell, at chemical potentials midway between those of the film's equilibria with its two neighbouring solids. In rev-vdW-DF2's tests of this slab with Cl, CO and an adatom, a finer k-mesh than the energies' moved an energy of adsorption by up to 0.02 eV (1.4%), and more held layers by 0.11 eV (9.7%), where the percentages are of those energies' mean size.", "method": "Plane-wave PAW DFT in our DFT code. rev-vdW-DF2 made the structures and vibrations, from starts that learned potentials proposed, and r²SCAN+rVV10, optB88-vdW and RPBE are single points on those structures. optB88-vdW is close kin to rev-vdW-DF2, so their agreement shows little. RPBE has no dispersion, so it binds large fragments too weakly, to the slab and to each other. A star marks what is adsorbed. Energies are electronic, with no zero-point energy unless they say so. PET-MAD ran with D3 dispersion. The slab is Pt48Si48, with its lowest 48 atoms held, in a cell of 1.58 nm² by 27.5 Å, with a dipole correction. Its k-mesh is 2×2 shifted for structures and 2×2 shifted for energies, which are extrapolated from a Gaussian smearing of 0.2 eV. Each energy had a search for lower electronic states. rev-vdW-DF2's also tested for a magnet, and the other methods have spin only where it found one. In a bond or a structure the slab's atoms are marked (s) and the layer's (l), and z is from the slab's highest atom under the layer alone. Atoms count as bonded within 1.22 times the sum of their covalent radii plus 0.1 Å, and hollows of different stacking aren't told apart. Wavenumbers are with the slab held still, so by the reduced mass the stretch of a bond to one of its atoms is too low, by up to about half where that atom is much the lighter. The layer is held still too, so the stretch of a heavy atom's bond to one of its light atoms can be several times too low. The layer serves as the surface. Its atoms stay near their places in the lowest arrangement found in which all touch the slab, and none of the slab's moves by over about 1.8 Å. Each energy is taken against that layer alone. Whatever the equation names is added to the whole layer. Whether such a layer would form, or last at a process's temperature, isn't tested here. Each reactant and product is at its lowest found, in a cell of its own with the whole layer.", "the_layer_alone_in_rev-vdW-DF2": {"copies_by_their_bonds": {"Si to 1 Pt and 1 Si": 13, "Si to 1 Si": 7, "Si to 1 Pt and 2 Si": 2, "Si to 2 Pt and 1 Si": 2, "no bond to the slab": 1}, "contacts_of_bonding_length_between_copies": {"Si–Si": 39}, "it_rebuilds_the_face": "It moves atoms of the slab by up to about 0.8 Å."}, "search": "The learned potential PET-MAD began 18 scans and 40 guesses with the bonds half made, and refined the lowest. DFT tried 4 of its lowest paths, and a lower one may exist. Moves between sites are taken to be faster than the step.", "known_errors": ["Against 15 barriers of small molecules on Ru, Rh, Ir and NiAl, derived from measurements (three are those of functionals that match molecular beams, one of them RPBE), the mean absolute error was 0.41 eV (46% of the mean size) in rev-vdW-DF2, 0.50 (55%) in r²SCAN+rVV10, 0.35 (39%) in optB88-vdW and 0.16 (18%) in RPBE. On average rev-vdW-DF2 put the 7 from the gas 0.56 eV (77%) too low, the 5 splittings on the surface 0.29 eV (31%) too low and the 3 recombinations 0.28 eV (22%) too high. In rev-vdW-DF2, 29 differences between them of over 0.2 eV (0.87 on average) were 58% off, and 86% had the right sign. So rev-vdW-DF2 missed our pass mark (0.2 eV and 25%, with differences under 50% off and 85% right in sign). RPBE met it. Trends between faces are barely tested. No measured case had a halogen, a precursor or a large ligand, or was on Mo or a silicide.", "In all 26 whole reactions that were checked against tabulated enthalpies (of metal halides, carbonyls and RuO₄), all four methods put the way from the gaseous precursor to the film too far uphill, by a mean 1.6 to 1.9 eV a molecule (47% to 57% of the mean size). Their spread doesn't show this error, and how it's shared among the steps is unknown.", "That check is of clean faces. Among spectators only two values were checked, water's binding among O on Ru and CO's barrier to burning among O on Rh (with 0.44 of a layer, against the measured 0.5), and the mean absolute error was 0.18 eV (20% of the mean size) in rev-vdW-DF2, 0.33 (37%) in r²SCAN+rVV10, 0.18 (21%) in optB88-vdW and 0.27 (30%) in RPBE. These are too few for a pass.", "A lower arrangement may exist. A fragment that is no step's reactant has seldom had such a start.", "Of 161 random states and tops on covered faces, a search twice as long from another seed found one lower by over 0.1 eV for 29 (18%), by 1.12 eV at most, and only a higher one for 25. It found one for 1 of the 2 that had none.", "In 14 random cases with no spin in the narrower cells, VASP's r²SCAN+rVV10 gave the saddles' heights over their two ends within 0.008 eV of this program's on average (1.0% of their mean size), and 0.04 eV at worst."], "outcome": "The top is a saddle that was converged on DFT's forces, with a negative curvature along its mode. DFT relaxations from its two sides gave the structures before and after it. Those could stop at 0.05 eV/Å, so either may be a shelf and no true minimum.", "top_above_the_reactants_eV": {"covered": {"r²SCAN+rVV10": 1.44, "optB88-vdW": 1.52, "RPBE": 1.56}, "clean": {"rev-vdW-DF2": 0.66, "r²SCAN+rVV10": 0.6, "optB88-vdW": 0.75, "RPBE": 0.82}}, "top_above_the_free_molecule_eV": {"covered": {"r²SCAN+rVV10": 0.28, "optB88-vdW": 0.2, "RPBE": 1.58, "signs": "agree"}, "clean": {"rev-vdW-DF2": -0.69, "optB88-vdW": -0.68, "RPBE": 0.62}}, "rise_of_the_top_from_the_clean_face_eV": {"r²SCAN+rVV10": 1.31, "optB88-vdW": 0.88, "RPBE": 0.96, "signs": "agree"}, "rates": {"about": "By transition-state theory, at kT/h over the highest in free energy of the top and the two sides, with no tunnelling, diffusion or count of equivalent paths. Where two fragments meet, a constant is per site, and is to be multiplied by both coverages. The adsorbate's atoms vibrate harmonically on a rigid slab, with imaginary modes and those under 50 cm⁻¹ raised to that, which understates the entropy of what is loosely bound. They leave out the layer's own vibrations and the entropy of its arrangements. The products apart have no energy here, so no rise to them is counted.", "°C": [200, 300, 400], "forward": {"rev-vdW-DF2_zero_point_change_to_the_top_eV": -0.18, "rev-vdW-DF2_prefactor_over_the_top_at_300_°C_per_s": "2.3e+12", "log10_rate_constant_per_s": {"rev-vdW-DF2": [-0.9, 1.4, 3.1], "r²SCAN+rVV10": [-1.0, 1.3, 3.0], "optB88-vdW": [-2.0, 0.6, 2.4], "RPBE": [-2.4, 0.3, 2.1], "range": [1.5, 1.1, 1.0], "range_without_RPBE": [1.1, 0.8, 0.7]}}, "from_the_gas": {"about": "Of an ideal gas that is trapped at every collision, and then either leaves or takes this step, on 15 sites a nm².", "collisions_per_site_and_s_at_10_Pa": [4800.0, 4400.0, 4000.0], "log10_chance_per_collision": {"rev-vdW-DF2": [-7.6, -7.0, -6.6], "r²SCAN+rVV10": [-6.8, -6.4, -6.1], "optB88-vdW": [-6.0, -5.7, -5.5], "RPBE": [-20.7, -17.9, -15.8], "range": [14.7, 12.2, 10.3], "range_without_RPBE": [1.6, 1.3, 1.1]}}}, "in_rev-vdW-DF2": {"apart": {"Pt(CH3)2(CO)2*": "Pt to 1 Si", "H*": "H to 1 Si"}, "along_the_path": {"before": {"eV_against_the_top_on_the_structures_mesh": -1.28, "parting_C2–H5_Å": 1.1, "bonded": "Pt to 1 Si; C to 1 Si"}, "top": {"eV_against_the_top_on_the_structures_mesh": 0.0, "parting_C2–H5_Å": 1.46, "bonded": "Pt to 1 Si; C to 1 Si; H to 1 Si"}, "after": {"eV_against_the_top_on_the_structures_mesh": -1.65, "parting_C2–H5_Å": 4.45, "bonded": "C to 1 Si; H to 1 Si"}}, "at_the_top": {"bonds_to_the_slab_Å": {"Pt1–Si(l)": [2.62], "C2–Si(l)": [1.97], "H5–Si(l)": [1.84]}, "own_bonds_Å": {"Pt1–C2": 2.24, "Pt1–C6": 2.11, "Pt1–C10": 1.98, "C10–O11": 1.15, "Pt1–C12": 1.91, "C12–O13": 1.15}, "bader_charge_e": -0.6, "bader_charges_e": {"Pt1": 0.35, "C2": -0.81, "C6": -0.17, "C10": 1.01, "O11": -1.09, "C12": 1.05, "O13": -1.08}, "work_function_eV": {"the_layer_alone": 4.58, "with_it": 4.16}, "wavenumbers_cm-1": "1181i 17 33 42 52 67 77 84 101 132 161 250 279 329 366 403 425 439 465 517 531 553 748 776 784 843 1118 1172 1211 1330 1401 1419 2010 2045 2935 2981 3019 3031 3071", "structure_Å": "Pt1 0.00 0.00 4.85; C2 0.42 2.16 4.41; H3 -0.30 2.63 5.09; H4 1.46 2.25 4.74; H5 0.60 3.36 3.61; C6 -2.00 0.55 5.25; H7 -2.73 -0.22 4.96; H8 -2.26 1.49 4.73; H9 -2.06 0.70 6.33; C10 1.95 -0.29 5.05; O11 2.97 -0.35 5.58; C12 -0.54 -1.80 5.20; O13 -0.90 -2.86 5.40; Si(l) -0.13 1.43 2.66; Si(l) 1.04 4.59 2.31"}}, "notes": ["The two faces' tops are bound in unlike ways, so their difference includes a change of path."], "doubts": ["Some of these results are doubtful; see the notes after them."], "notes_on_the_results": {"doubts": ["Pt(CH3)2(CO)2* moves distant atoms of the slab or the layer by up to 0.64 Å, so its energy may include a change of the face itself.", "On PET-MAD 23 of 112 starts of Pt(CH3)2(CO)2* on the clean face broke up, so it may split as it lands. Its state is only the lowest that stayed whole.", "H* moves distant atoms of the slab or the layer by up to 0.87 Å, so its energy may include a change of the face itself.", "In rev-vdW-DF2 1 of 5 starts of H* didn't stay as they were. The lowest of those moved an atom of the surface by 1.7 Å, 0.22 eV below the given state, which may be short-lived.", "The top moves distant atoms of the slab or the layer by up to 0.63 Å, so its energy may include a change of the face itself."]}, "run_times": ["a search for a fragment's layers with the learned potential PET-MAD (124 atoms): 2,722 s on 16 vCPUs (AMD EPYC).", "anneals by molecular dynamics, and relaxations with a learned potential, and not DFT (121 atoms): 119 s on one shared H100.", "relaxations with a learned potential, and not DFT (121 atoms): 1 s on one shared H100.", "rev-vdW-DF2 relaxation of a slab in our DFT code, 5 runs (121 atoms): 138 to 245 s each on 16 vCPUs (AMD EPYC, Intel Xeon).", "rev-vdW-DF2 single point on a slab in our DFT code, with a search for lower electronic states, 4 runs (121 to 134 atoms): 43 to 555 s each on 16 vCPUs (AMD EPYC, Intel Xeon).", "a search for a fragment's poses with the learned potential PET-MAD (134 atoms): 1,891 s on 16 vCPUs (Intel Xeon).", "a search for a step's saddles with the learned potential PET-MAD (134 atoms): 3,568 s on 16 vCPUs (Intel Xeon).", "rev-vdW-DF2 search for a saddle and its ends in our DFT code, with the learned potential PET-MAD choosing the steps (134 atoms): 3,919 s on 16 vCPUs (Intel Xeon).", "r²SCAN+rVV10 single point on a slab in our DFT code, with a search for lower electronic states, 2 runs (121 to 134 atoms): 388 to 398 s each on 16 vCPUs (Intel Xeon).", "optB88-vdW single point on a slab in our DFT code, with a search for lower electronic states, 2 runs (121 to 134 atoms): 41 to 98 s each on 16 vCPUs (AMD EPYC, Intel Xeon).", "RPBE single point on a slab in our DFT code, with a search for lower electronic states, 2 runs (121 to 134 atoms): 62 to 74 s each on 16 vCPUs (Intel Xeon).", "rev-vdW-DF2 force constants of an adsorbate by finite differences in our DFT code, 3 runs (134 atoms): 895 to 1,993 s each on 16 vCPUs (AMD EPYC, Intel Xeon)."]}